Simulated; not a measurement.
{"formula": "Sc3Pd3Al2", "space_group": "P6_3/mcm", "property": "orbital make-up of the electronic states", "method": {"name": "r²SCAN, with Löwdin's projections of the states", "program": "our DFT code", "known_error": "In our tests on 61 crystals, our DFT code and VASP agreed within 0.05 eV on a centre and 1 point on a share nine times in ten, but another choice of orbitals often changes a share by 10 to 60% of itself, and typically moves a centre by 0.1 eV, or by 0.3 for an early metal's d and 0.7 for a metal's p."}, "notes": ["Our DFT code projects the states on free atoms' orbitals, made orthogonal by Löwdin's method, and our own script averages over energy, so counts and shares are approximate.", "A shell's centre is the mean energy of the middle 80% of its filled states, over all its element's atoms, and its marks are the means around their 10% and 90% points. Its count includes its share of the bonds, so a formally empty shell has one too.", "Energies are from the Fermi level, and states are counted down to −12 eV, or −17 for Sc 3d and Al 3p. A shell may have gaps between its marks, so its centre is a mean and needn't be a level. Weight in a distant band can pull a mark far out, and the centre too.", "Densities of states are of both spins, and are converged to about 5%, except beside narrow peaks and in dips. Those at the Fermi level are averaged over about 0.1 eV, so beside a steep edge they take in its tail.", "The rest of the states lies in shells that aren't named, such as most elements' outer s, or in no orbital, as between the atoms. Most metals' empty p shells aren't projected on, so their neighbours' counts and shares take in part of that weight.", "The d shell of Sc is wide enough to take in part of the neighbours' states, so its weight in the filled states and at the Fermi level can be too high."], "structure": {"cell": {"a": 7.788, "c": 5.36}, "sites": [["Sc", "6g", 0.255, 0, 0.25], ["Pd", "6g", 0.5967, 0, 0.25], ["Al", "4d", "1/3", "2/3", 0]], "relaxed_in": "r²SCAN", "starting_structure": "a calculated one from the Alexandria database"}, "values": {"filled_shells": {"Sc 3d": {"electrons_per_atom": 1.8, "centre_eV": -1.88, "lower_mark_eV": -4.7, "upper_mark_eV": -0.2}, "Pd 4d": {"electrons_per_atom": 9.3, "centre_eV": -3.89, "lower_mark_eV": -4.9, "upper_mark_eV": -2.7}, "Al 3p": {"electrons_per_atom": 2.5, "centre_eV": -3.36, "lower_mark_eV": -6.5, "upper_mark_eV": -0.5}}, "states_at_the_fermi_level_per_eV_per_atom": 0.65, "mean_states_per_eV_per_atom_in_ranges_from_the_fermi_level": {"−1.5 to 0 eV": 0.54, "−0.3 to 0 eV": 0.63, "0 to 0.3 eV": 0.69, "0 to 1.5 eV": 0.71}, "shares_at_the_fermi_level_percent": {"Sc 3d": 57, "Al 3p": 17, "Pd 4d": 8, "the rest": 18}, "states_at_the_fermi_level_per_eV_per_atom_of_its_element": {"Sc 3d": 0.99, "Pd 4d": 0.14, "Al 3p": 0.45}}, "ground_state": {"method": "r²SCAN", "program": "our DFT code", "energy_above_hull_meV_per_atom": 44, "magnetic_order": "none"}, "notes_on_the_results": {"notes": ["Within 1.5 eV of the Fermi level the density of states, per eV and atom and averaged over about 0.1 eV, is highest (1.57) at +1.35 eV. Within 1.5 eV of the Fermi level it is lowest (0.22) at +0.95 eV."]}, "run_times": {"this_property": ["Our DFT code, r²SCAN single point with density of states (16 atoms, 252 k-points, 1,200-point k-mesh for the density of states): 20 s on 16 vCPUs (AMD EPYC)."]}}